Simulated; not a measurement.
{"material": "amorphous SiO₂/largely crystalline HfO₂ with an oxide layer of 75% Tc and 25% Be", "family": "dipole layers between amorphous silica and largely crystalline hafnia", "design": {"dopant": "Be", "codopant": "Tc", "share": 75}, "added_cations_1e14_per_cm2": {"Be": 1.81, "Tc": 5.44}, "method": "Learned potentials made this structure. NEP89 quenched the two films, and PET-MAD relaxed them, and then, with every mass set to 25 u, melted the middle of the stack at 5000 K, held it at 3200 K for 4.5 ps, cooled it to 1400 K in 9 ps and then to 100 K, and relaxed it. r²SCAN at 500 eV (PAW, Γ point, dipole correction) then relaxed it for up to 12 steps, towards 0.12 eV/Å. Atoms tagged 0 stayed where the potentials put them, and those tagged 2 moved as one body. The undoped stacks' and crystalline oxides' values were calculated beforehand in the DFT code, with the same PAW files. A threshold shift is the vacuum step of a blank, which is the same stack with a layer of HfO₂, less this stack's. In trials with Tc alone, no chain of bonds joined the silica to the hafnia in 8 of 11 cells. The shift of such a cell is that of two separate faces with the oxide between them, and not of a bonded gate stack.", "check_against_measurements": "This method missed its check: for six elements, differences between mean shifts were 0.32 V off, where 0.25 was allowed and predicting no change gives 0.44. That supports a large change's direction, and not its size. The other quantities are unchecked. No measured shift was compared for Be. No measured shift was compared for Tc.", "limits": "There is no silicon channel, gate metal or fixed charge, and the layer was put at the interface by hand. The potentials have no explicit long-range electrostatics. PET-MAD's energies favour large dipoles more than r²SCAN's do, so it probably exaggerates differences between layers. The slab's free faces can set its gap. The melt's height is fixed by an assumed volume for each oxide, which the added thickness mostly repeats.", "note": "This is one small glass. Its step scatters from glass to glass by 0.6 to 1.2 V, depending on the layer, so only the mean of many is a prediction. A state's shares are as the DFT code divides it among the atoms, and another division would give other shares.", "zero_of_the_shifts": "The blank only adds HfO₂ to HfO₂, which should shift nothing, yet its vacuum step lies 0.26 ± 0.05 V from that of the stack with no layer, for an unknown cause. So the zero of these shifts is unsure by about that much, and those from the blank were mostly more negative than the measured ones.", "r2SCAN": {"vacuum_step_hafnia_less_silica_eV": -2.887, "slab_gap_eV": 2.029, "highest_filled_state_shares": {"O": 0.96, "Si": 0.04, "Hf": 0.0, "Tc": 0.0, "Be": 0.0}, "lowest_empty_state_shares": {"O": 0.48, "Si": 0.0, "Hf": 0.03, "Tc": 0.49, "Be": 0.0}, "threshold_shift_V": 2.091, "largest_force_left_eV_per_angstrom": 0.111, "dopants": {"Be": {"effective_coordination_number": 2.96, "oxygen_bond_angstrom": 1.534, "share_of_its_oxygens_on_Si": 0.0, "share_of_its_oxygens_on_Hf": 0.83}, "Tc": {"effective_coordination_number": 3.87, "oxygen_bond_angstrom": 1.709, "share_of_its_oxygens_on_Si": 0.0, "share_of_its_oxygens_on_Hf": 0.42}}, "Si_O_Si_bridges": 48, "oxygens_on_one_Si": 0, "O_O_bonds": 0}, "structure_from_the_learned_potentials": {"cell_angstrom": [10.5, 10.5, 31.0], "elements": "O Si O O Si O O O Si O O O Si Si O O Si O O Si Si Si O O O O O O O Si Si O O Si O Si Si O Si O O O O O O O Si O O Si O Si O Si O Si O O O Si O O O Si O O Si Si O O O O O O Hf O O Hf O Hf O Hf O O Hf O O O O O O Hf O O Hf Hf O O Hf O Hf O O O O O O Hf Hf Hf O Hf O Hf Hf O Hf O O O O Hf O O O Hf Hf O O Hf O O O Hf O O Hf O O O Hf O O O O Tc O O O Tc Tc O O O O O O O O O O Tc Be O O Tc O O O Be O O O O Tc", "tags": "1110100111100111100000000110110111001101000010001111101001101001000010112221222212112121221121211111221121111122211211221122122112221211122212211111111111111111111111111111111", "positions_angstrom": [[0.384, 8.462, 12.286], [9.704, 9.527, 11.916], [5.982, 6.195, 9.006], [5.727, 4.44, 7.238], [4.107, 8.198, 11.601], [9.86, 3.636, 5.838], [4.069, 10.345, 7.577], [7.565, 7.875, 10.377], [0.73, 1.602, 11.77], [6.864, 3.901, 9.623], [5.609, 8.033, 12.266], [3.89, 1.062, 5.234], [5.192, 7.603, 6.022], [6.153, 1.171, 10.77], [0.946, 4.679, 9.882], [3.236, 5.723, 9.012], [1.634, 5.974, 9.158], [2.062, 2.992, 5.587], [9.553, 6.292, 5.996], [6.739, 4.906, 8.395], [4.602, 10.347, 6.031], [10.162, 10.208, 6.464], [0.714, 2.523, 7.774], [4.682, 3.587, 5.15], [3.867, 2.398, 7.493], [8.25, 9.161, 12.568], [2.248, 1.313, 12.218], [0.279, 1.008, 5.667], [8.942, 2.351, 9.075], [8.511, 8.657, 9.304], [3.622, 2.554, 5.873], [1.341, 7.243, 10.138], [4.868, 1.557, 11.696], [6.964, 8.723, 11.641], [6.201, 0.14, 6.199], [4.479, 6.776, 8.866], [1.292, 7.227, 11.771], [0.611, 1.441, 10.169], [4.22, 1.172, 8.519], [3.21, 0.983, 9.765], [7.399, 4.626, 5.262], [4.439, 8.884, 5.324], [8.222, 4.952, 7.709], [5.248, 6.187, 5.228], [5.691, 1.364, 9.202], [1.017, 6.368, 7.704], [5.783, 4.693, 5.645], [9.318, 7.638, 8.332], [0.561, 5.816, 12.186], [0.152, 4.5, 11.317], [3.627, 9.72, 11.739], [3.486, 0.771, 11.364], [10.203, 0.507, 12.393], [8.778, 4.847, 6.162], [6.452, 10.117, 10.992], [7.301, 9.563, 6.702], [8.658, 9.953, 5.923], [0.506, 3.156, 12.15], [2.871, 7.321, 12.241], [10.303, 7.266, 7.088], [7.457, 2.037, 11.193], [10.142, 0.188, 8.018], [4.367, 7.405, 7.392], [8.147, 3.157, 10.24], [7.586, 9.566, 8.304], [0.325, 8.695, 6.434], [10.347, 1.604, 8.786], [0.586, 2.57, 6.159], [9.072, 4.271, 10.966], [6.732, 8.081, 6.299], [9.491, 9.52, 10.287], [4.285, 7.877, 10.022], [8.723, 9.312, 23.836], [5.224, 6.59, 24.035], [1.725, 8.064, 25.421], [8.866, 5.065, 19.951], [3.466, 1.668, 25.844], [10.47, 0.227, 24.314], [5.217, 4.06, 23.838], [10.471, 5.476, 24.321], [7.228, 4.889, 17.668], [5.226, 8.063, 25.425], [3.434, 5.246, 22.198], [7.399, 2.374, 18.827], [6.972, 0.226, 24.322], [1.847, 5.183, 20.251], [6.97, 1.665, 25.85], [1.444, 2.349, 20.549], [10.474, 9.359, 25.788], [1.722, 6.589, 24.033], [6.748, 2.828, 21.453], [8.585, 4.013, 21.596], [1.72, 1.34, 24.029], [6.613, 7.487, 18.512], [8.718, 2.812, 25.425], [1.712, 9.01, 21.753], [0.03, 10.407, 22.133], [7.44, 2.578, 16.047], [7.204, 1.094, 20.461], [4.568, 8.325, 19.898], [1.718, 2.811, 25.422], [6.977, 9.359, 25.798], [3.496, 7.943, 22.088], [4.662, 3.779, 16.844], [3.473, 6.919, 25.844], [3.422, 10.49, 22.134], [5.278, 1.002, 16.256], [5.16, 4.024, 21.698], [0.024, 0.886, 20.318], [3.442, 6.644, 20.501], [10.47, 1.664, 25.846], [3.472, 5.476, 24.319], [8.723, 6.59, 24.034], [3.321, 1.242, 20.441], [1.874, 3.902, 21.751], [8.721, 1.342, 24.032], [0.084, 6.397, 20.452], [6.776, 7.909, 21.707], [3.476, 9.362, 25.796], [10.475, 6.917, 25.849], [1.956, 8.379, 17.463], [8.672, 8.818, 21.71], [5.229, 9.31, 23.839], [5.222, 1.338, 24.036], [7.033, 5.276, 22.227], [8.725, 8.063, 25.422], [6.971, 5.475, 24.323], [10.465, 4.924, 22.082], [1.79, 10.35, 20.187], [3.471, 0.226, 24.318], [6.961, 4.108, 25.799], [1.728, 9.311, 23.835], [3.598, 2.691, 21.914], [5.218, 2.814, 25.424], [7.019, 10.415, 22.168], [8.746, 10.214, 20.245], [5.14, 9.245, 21.66], [8.712, 4.062, 23.841], [6.975, 6.916, 25.85], [1.718, 4.06, 23.839], [8.261, 6.628, 18.303], [10.463, 4.108, 25.795], [3.467, 4.111, 25.796], [5.267, 0.467, 20.37], [4.289, 3.295, 19.624], [7.845, 5.814, 14.733], [2.161, 5.893, 16.305], [9.221, 8.577, 17.762], [0.027, 6.368, 18.223], [3.691, 4.17, 18.144], [4.043, 0.093, 16.921], [8.633, 10.493, 15.963], [10.475, 7.787, 22.044], [3.775, 5.895, 18.462], [5.337, 5.735, 20.601], [8.883, 4.474, 14.686], [4.711, 9.028, 17.349], [2.15, 3.609, 17.817], [8.923, 7.547, 20.111], [1.685, 7.674, 20.198], [3.407, 0.964, 18.328], [1.084, 7.062, 16.865], [5.336, 8.233, 18.565], [7.158, 10.437, 18.253], [2.87, 10.449, 15.738], [8.737, 10.212, 17.598], [8.028, 6.693, 13.302], [8.24, 6.761, 16.214], [9.142, 2.201, 20.99], [6.482, 6.453, 21.339], [6.254, 5.267, 14.83], [10.013, 0.769, 18.259], [0.217, 7.58, 15.525], [9.632, 3.434, 17.432], [7.959, 3.316, 17.448]]}, "structure_after_r2SCAN": {"cell_angstrom": [10.5, 10.5, 31.0], "elements": "O Si O O Si O O O Si O O O Si Si O O Si O O Si Si Si O O O O O O O Si Si O O Si O Si Si O Si O O O O O O O Si O O Si O Si O Si O Si O O O Si O O O Si O O Si Si O O O O O O Hf O O Hf O Hf O Hf O O Hf O O O O O O Hf O O Hf Hf O O Hf O Hf O O O O O O Hf Hf Hf O Hf O Hf Hf O Hf O O O O Hf O O O Hf Hf O O Hf O O O Hf O O Hf O O O Hf O O O O Tc O O O Tc Tc O O O O O O O O O O Tc Be O O Tc O O O Be O O O O Tc", "tags": "1110100111100111100000000110110111001101000010001111101001101001000010112221222212112121221121211111221121111122211211221122122112221211122212211111111111111111111111111111111", "positions_angstrom": [[0.402, 8.429, 12.3], [9.707, 9.474, 11.921], [5.98, 6.191, 9.008], [5.727, 4.44, 7.238], [4.11, 8.184, 11.595], [9.86, 3.636, 5.838], [4.069, 10.345, 7.577], [7.537, 7.868, 10.347], [0.714, 1.566, 11.774], [6.865, 3.903, 9.624], [5.612, 8.021, 12.268], [3.89, 1.062, 5.234], [5.192, 7.603, 6.022], [6.151, 1.17, 10.783], [0.962, 4.661, 9.871], [3.24, 5.722, 9.017], [1.638, 5.966, 9.15], [2.062, 2.992, 5.587], [9.553, 6.292, 5.996], [6.739, 4.906, 8.395], [4.602, 10.347, 6.031], [10.162, 10.208, 6.464], [0.714, 2.523, 7.774], [4.682, 3.587, 5.15], [3.867, 2.398, 7.493], [8.266, 9.032, 12.577], [2.232, 1.268, 12.225], [0.279, 1.008, 5.667], [8.932, 2.334, 9.071], [8.504, 8.65, 9.293], [3.622, 2.554, 5.873], [1.339, 7.226, 10.141], [4.86, 1.534, 11.71], [6.963, 8.703, 11.625], [6.201, 0.14, 6.199], [4.479, 6.776, 8.866], [1.305, 7.195, 11.766], [0.598, 1.42, 10.176], [4.22, 1.172, 8.519], [3.206, 0.984, 9.767], [7.399, 4.626, 5.262], [4.439, 8.884, 5.324], [8.222, 4.952, 7.709], [5.248, 6.187, 5.228], [5.687, 1.35, 9.217], [1.017, 6.368, 7.704], [5.783, 4.693, 5.645], [9.318, 7.638, 8.332], [0.587, 5.778, 12.181], [0.169, 4.47, 11.297], [3.629, 9.704, 11.739], [3.478, 0.755, 11.36], [10.186, 0.464, 12.402], [8.778, 4.847, 6.162], [6.488, 10.126, 11.03], [7.301, 9.563, 6.702], [8.658, 9.953, 5.923], [0.509, 3.128, 12.145], [2.882, 7.297, 12.243], [10.303, 7.266, 7.088], [7.446, 2.05, 11.2], [10.142, 0.188, 8.018], [4.367, 7.405, 7.392], [8.144, 3.148, 10.229], [7.586, 9.566, 8.304], [0.325, 8.695, 6.434], [10.347, 1.604, 8.786], [0.586, 2.57, 6.159], [9.092, 4.248, 10.947], [6.732, 8.081, 6.299], [9.486, 9.487, 10.3], [4.291, 7.881, 10.02], [8.539, 8.306, 23.443], [5.039, 5.584, 23.642], [1.54, 7.058, 25.028], [8.653, 4.171, 19.636], [3.281, 0.662, 25.452], [10.286, -0.779, 23.922], [5.032, 3.054, 23.446], [10.286, 4.47, 23.929], [7.064, 4.157, 17.224], [5.042, 7.057, 25.032], [3.254, 4.271, 21.801], [7.06, 1.665, 18.512], [6.787, -0.78, 23.929], [1.654, 4.219, 19.854], [6.785, 0.659, 25.457], [1.273, 1.381, 20.184], [10.289, 8.353, 25.395], [1.537, 5.583, 23.64], [6.567, 1.846, 21.125], [8.397, 3.054, 21.216], [1.536, 0.334, 23.636], [6.47, 6.822, 18.192], [8.533, 1.806, 25.033], [1.528, 8.021, 21.358], [-0.18, 9.418, 21.742], [7.109, 1.728, 15.722], [7.023, 0.177, 20.023], [4.335, 7.389, 19.497], [1.534, 1.805, 25.029], [6.792, 8.353, 25.405], [3.319, 6.961, 21.696], [4.523, 2.817, 16.463], [3.289, 5.914, 25.452], [3.258, 9.51, 21.746], [4.815, 0.132, 15.629], [4.984, 3.057, 21.289], [-0.147, -0.058, 19.944], [3.252, 5.686, 20.09], [10.286, 0.659, 25.453], [3.287, 4.47, 23.927], [8.538, 5.584, 23.641], [3.147, 0.268, 20.061], [1.692, 2.944, 21.353], [8.536, 0.336, 23.64], [-0.127, 5.431, 20.056], [6.609, 6.94, 21.297], [3.291, 8.356, 25.403], [10.29, 5.911, 25.456], [1.921, 7.17, 17.09], [8.498, 7.895, 21.283], [5.044, 8.304, 23.447], [5.037, 0.332, 23.643], [6.827, 4.308, 21.846], [8.54, 7.057, 25.03], [6.786, 4.469, 23.93], [10.289, 3.943, 21.706], [1.613, 9.386, 19.816], [3.286, -0.78, 23.926], [6.777, 3.102, 25.406], [1.543, 8.305, 23.442], [3.424, 1.724, 21.518], [5.033, 1.808, 25.031], [6.843, 9.454, 21.754], [8.556, 9.309, 19.818], [4.973, 8.274, 21.249], [8.528, 3.056, 23.448], [6.791, 5.91, 25.457], [1.534, 3.054, 23.446], [8.058, 5.912, 17.846], [10.279, 3.102, 25.403], [3.282, 3.105, 25.404], [5.101, -0.508, 19.947], [4.144, 2.36, 19.248], [7.566, 5.266, 14.344], [1.851, 4.709, 15.862], [9.152, 7.789, 17.362], [-0.215, 5.409, 17.802], [3.527, 3.185, 17.748], [3.73, -0.803, 16.485], [8.799, 9.729, 15.468], [10.281, 6.803, 21.664], [3.577, 4.908, 18.051], [5.156, 4.789, 20.198], [8.505, 3.852, 14.45], [4.534, 8.21, 16.946], [2.001, 2.588, 17.433], [8.804, 6.684, 19.676], [1.491, 6.709, 19.814], [3.23, 0.087, 17.938], [0.913, 5.983, 16.443], [5.12, 7.42, 18.175], [7.162, 9.782, 17.678], [2.426, 9.417, 15.482], [8.747, 9.432, 17.099], [7.959, 6.136, 12.957], [7.914, 6.232, 15.826], [8.96, 1.269, 20.558], [6.31, 5.482, 20.94], [5.931, 4.861, 14.307], [9.996, -0.067, 17.877], [0.062, 6.626, 15.15], [9.337, 2.482, 17.074], [7.665, 2.512, 17.08]]}, "run_times": ["melt and quench of 2 cells with the learned potential PET-MAD, 64 runs (175 atoms): 2,237 to 7,540 s each on 4 vCPUs (AMD EPYC, Intel Xeon).", "r²SCAN relaxation, 126 runs (175 atoms): 213 to 1,659 s each on 16 vCPUs (AMD EPYC, Intel Xeon).", "HSE06 single point, 3 runs (175 atoms): 982 to 1,616 s each on 16 vCPUs (AMD EPYC, Intel Xeon)."]}